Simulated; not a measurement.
{"formula": "RbKHgZnAs2", "space_group": "P3m1", "property": "band gap", "method": {"name": "HSE06, without phonons or spin–orbit coupling, but for the values that name the coupling", "program": "dft", "known_error": "In our tests HSE06 closed several narrow gaps, of up to 0.3 eV, and an optical one of 0.75 eV. A zero can also be false where the real crystal has a lower symmetry."}, "notes": ["The change that spin–orbit coupling makes to the gap is from HSE06 made self-consistent with it.", "A gap that the coupling opens usually lies between inverted bands."], "caution": "The crystal's structure or ground state is in some doubt; see the notes after the results.", "values": {"band_gap_eV": 0.0, "band_gap_with_spin_orbit_eV": 0.25}, "structure": {"cell": {"a": 4.401, "c": 10.276}, "sites": [["Rb", "1a", 0, 0, 0], ["K", "1a", 0, 0, 0.4962], ["Hg", "1b", "1/3", "2/3", 0.7349], ["Zn", "1c", "2/3", "1/3", 0.2586], ["As", "1b", "1/3", "2/3", 0.2576], ["As", "1c", "2/3", "1/3", 0.7429]], "relaxed_in": "r²SCAN+rVV10", "starting_structure": "a calculated one from the Open Quantum Materials Database"}, "ground_state": {"method": "r²SCAN+rVV10", "program": "dft", "energy_above_hull_meV_per_atom": 39, "band_gap_eV": 0.0, "band_gap_with_spin_orbit_eV": 0.0, "magnetic_order": "none"}, "notes_on_the_results": {"notes": ["The bands touch, cross or nearly do, so any gap is under 0.05 eV.", "The band edges aren't followed once the gap has closed, so how far the bands overlap or have crossed is unknown.", "The remaining notes are on the crystal's structure and ground state.", "The ground state's bands, in r²SCAN+rVV10, touch or overlap only slightly, and that functional can close a real gap."]}, "run_times": {"this_property": ["HSE06 single point with band energies (6 atoms, 108 k-points, bands at 2 k-points): 39 s on 16 vCPUs (Intel Xeon).", "HSE06+SOC single point with band energies, 7 runs (6 atoms, 108 k-points): from 4.6 min to 14 min (both of those: bands at 21 k-points) on 16 vCPUs, summing to 57 min.", "Together these used 15 vCPU-hours."]}}